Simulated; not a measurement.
{"material": "amorphous SiO₂/largely crystalline HfO₂ with an oxide layer of 75% B and 25% La", "family": "dipole layers between amorphous silica and largely crystalline hafnia", "design": {"dopant": "B", "codopant": "La", "share": 25}, "added_cations_1e14_per_cm2": {"B": 5.44, "La": 1.81}, "method": "Learned potentials made this structure. NEP89 quenched the two films, and PET-MAD relaxed them, and then, with every mass set to 25 u, melted the middle of the stack at 5000 K, held it at 3200 K for 4.5 ps, cooled it to 1400 K in 9 ps and then to 100 K, and relaxed it. r²SCAN at 500 eV (PAW, Γ point, dipole correction) then relaxed it for up to 12 steps, towards 0.12 eV/Å. Atoms tagged 0 stayed where the potentials put them, and those tagged 2 moved as one body. The undoped stacks' and crystalline oxides' values were calculated beforehand in the DFT code, with the same PAW files. A threshold shift is the vacuum step of a blank, which is the same stack with a layer of HfO₂, less this stack's.", "check_against_measurements": "This method missed its check: for six elements, differences between mean shifts were 0.32 V off, where 0.25 was allowed and predicting no change gives 0.44. That supports a large change's direction, and not its size. The other quantities are unchecked.", "limits": "There is no silicon channel, gate metal or fixed charge, and the layer was put at the interface by hand. The potentials have no explicit long-range electrostatics. PET-MAD's energies favour large dipoles more than r²SCAN's do, so it probably exaggerates differences between layers. The slab's free faces can set its gap. The melt's height is fixed by an assumed volume for each oxide, which the added thickness mostly repeats.", "note": "This is one small glass. Its step scatters from glass to glass by 0.6 to 1.2 V, depending on the layer, so only the mean of many is a prediction. A state's shares are as the DFT code divides it among the atoms, and another division would give other shares.", "zero_of_the_shifts": "The blank only adds HfO₂ to HfO₂, which should shift nothing, yet its vacuum step lies 0.26 ± 0.05 V from that of the stack with no layer, for an unknown cause. So the zero of these shifts is unsure by about that much, and those from the blank were mostly more negative than the measured ones.", "threshold_shift_of_all_cells_V": {"mean": -0.348, "standard_error": 0.078, "cells": 126, "mean_from_the_stack_with_no_layer": -0.085}, "r2SCAN": {"vacuum_step_hafnia_less_silica_eV": -0.792, "slab_gap_eV": 4.275, "highest_filled_state_shares": {"Si": 0.0, "O": 0.95, "Hf": 0.05, "B": 0.0, "La": 0.0}, "lowest_empty_state_shares": {"Si": 0.0, "O": 0.41, "Hf": 0.57, "B": 0.0, "La": 0.01}, "threshold_shift_V": -0.475, "largest_force_left_eV_per_angstrom": 0.091, "dopants": {"B": {"effective_coordination_number": 3.12, "oxygen_bond_angstrom": 1.385, "share_of_its_oxygens_on_Si": 0.31, "share_of_its_oxygens_on_Hf": 0.5}, "La": {"effective_coordination_number": 5.4, "oxygen_bond_angstrom": 2.418, "share_of_its_oxygens_on_Si": 0.27, "share_of_its_oxygens_on_Hf": 0.73}}, "Si_O_Si_bridges": 43, "oxygens_on_one_Si": 10, "O_O_bonds": 0}, "structure_from_the_learned_potentials": {"cell_angstrom": [10.5, 10.5, 29.0], "elements": "Si O Si O O O O O O Si O O Si O O O Si O O O Si O O O Si O O O O O Si O Si Si Si Si Si Si O O O O O Si Si O O O Si O O Si O Si Si O O Si O Si O O O O Si O O O O O Si O O O O Hf O O O O Hf O O Hf O Hf Hf O O O O O Hf O Hf O Hf O Hf Hf Hf O Hf O Hf O Hf O Hf O O Hf O O Hf O Hf O O O O O O Hf Hf Hf Hf O O O O Hf O O O O O O O O O Hf O O O O B B O O O O La O O B La B O B O O O B", "tags": "11010110011110111000000011111010111100011100100100101001100110111001000112222112122212121111211211121212221122211211221112111221122222221111221211111111111111111111", "positions_angstrom": [[0.373, 6.056, 12.894], [8.467, 2.968, 12.605], [9.562, 9.841, 6.591], [10.113, 8.942, 11.6], [8.583, 8.67, 5.983], [1.81, 6.556, 13.469], [1.958, 1.831, 12.422], [3.155, 3.699, 8.146], [9.185, 4.072, 5.887], [4.692, 4.268, 10.87], [1.995, 0.331, 10.1], [10.284, 1.492, 11.083], [7.867, 7.742, 9.71], [2.905, 9.26, 7.879], [3.856, 9.083, 10.472], [5.588, 3.411, 9.821], [2.578, 9.402, 9.526], [1.441, 1.63, 7.582], [7.373, 2.01, 6.066], [2.531, 6.176, 7.596], [7.741, 3.559, 6.517], [5.068, 5.57, 7.876], [2.299, 7.861, 5.656], [6.284, 1.317, 8.337], [3.144, 2.73, 13.134], [1.51, 2.889, 9.914], [9.448, 7.46, 9.53], [5.651, 4.997, 11.927], [8.353, 0.431, 12.339], [8.574, 0.166, 7.608], [8.798, 1.792, 11.531], [7.752, 3.458, 8.173], [4.323, 8.886, 12.047], [6.813, 2.599, 9.187], [6.375, 6.439, 11.892], [9.387, 3.58, 13.841], [7.122, 0.737, 7.081], [2.515, 6.272, 5.979], [0.587, 4.054, 7.602], [6.272, 2.857, 15.808], [8.444, 4.402, 14.845], [3.747, 5.327, 10.047], [2.121, 0.061, 5.678], [1.067, 1.28, 6.013], [8.584, 9.336, 12.018], [4.037, 5.784, 5.502], [10.129, 0.573, 5.679], [1.449, 8.278, 9.805], [3.575, 5.255, 8.431], [0.416, 9.106, 7.103], [0.451, 6.355, 11.3], [7.108, 8.424, 6.682], [0.056, 4.493, 13.191], [5.492, 5.781, 6.316], [1.964, 9.177, 6.553], [7.68, 9.022, 10.706], [5.141, 10.136, 12.628], [1.657, 3.068, 8.318], [7.347, 8.009, 8.242], [1.389, 1.606, 10.903], [7.067, 6.533, 10.411], [6.373, 9.893, 6.523], [3.02, 8.579, 13.007], [3.848, 3.25, 11.764], [0.147, 7.764, 10.566], [0.985, 2.749, 5.304], [1.237, 5.369, 5.431], [7.762, 2.031, 10.352], [6.233, 7.219, 6.05], [6.572, 4.59, 5.99], [0.334, 4.105, 6.001], [8.063, 8.684, 13.394], [4.138, 9.754, 19.734], [2.334, 8.114, 21.876], [0.57, 3.181, 23.691], [4.082, 7.001, 22.162], [5.828, 5.594, 21.677], [0.371, 4.409, 19.136], [5.596, 7.875, 17.802], [7.587, 0.374, 23.627], [5.804, 8.598, 19.68], [4.078, 3.185, 23.689], [0.577, 0.372, 23.633], [4.076, 1.75, 22.164], [8.303, 3.404, 17.659], [0.582, 6.998, 22.169], [9.275, 3.32, 19.559], [7.574, 3.184, 23.687], [7.817, 1.755, 19.905], [6.26, 5.33, 18.513], [4.152, 2.126, 20.139], [5.96, 0.122, 17.778], [9.325, 4.334, 23.264], [0.508, 9.541, 19.355], [5.48, 3.716, 19.887], [2.321, 0.337, 21.679], [9.375, 0.077, 19.608], [9.732, 7.002, 13.492], [7.171, 1.721, 17.32], [2.324, 4.333, 23.264], [2.27, 8.683, 19.465], [5.826, 2.865, 21.869], [4.395, 6.129, 17.847], [4.075, 5.625, 23.63], [0.572, 1.747, 22.162], [4.089, 8.433, 23.691], [7.281, 4.718, 16.384], [3.382, 1.811, 16.867], [5.827, 4.335, 23.258], [7.582, 8.434, 23.688], [5.833, 8.117, 21.867], [4.042, 3.582, 15.807], [9.112, 0.781, 17.653], [9.325, 5.594, 21.683], [1.915, 5.493, 19.452], [7.668, 0.526, 15.63], [9.335, 9.586, 23.26], [9.336, 8.115, 21.875], [5.34, 5.308, 16.1], [8.584, 6.125, 17.221], [7.746, 9.338, 19.237], [0.587, 8.43, 23.696], [5.578, 2.674, 18.218], [4.313, 0.928, 18.565], [9.884, 0.716, 15.795], [7.578, 1.75, 22.158], [5.835, 9.583, 23.259], [3.094, 4.71, 17.104], [4.248, 7.255, 20.063], [5.83, 0.341, 21.677], [7.573, 5.626, 23.636], [7.582, 7.0, 22.163], [4.079, 0.374, 23.632], [2.324, 2.862, 21.879], [9.331, 0.34, 21.672], [2.319, 5.589, 21.681], [3.897, 4.808, 19.48], [7.579, 4.467, 20.11], [0.985, 7.093, 20.102], [5.255, 7.566, 12.082], [0.576, 5.622, 23.641], [2.334, 9.583, 23.264], [0.048, 1.795, 19.971], [9.324, 2.868, 21.87], [2.58, 7.11, 18.16], [1.454, 8.505, 14.767], [2.376, 0.823, 16.904], [9.15, 6.663, 16.118], [9.898, 9.226, 15.665], [7.299, 6.909, 20.004], [8.139, 7.103, 15.228], [1.276, 0.905, 16.18], [7.518, 8.879, 16.865], [9.912, 2.252, 14.58], [10.474, 6.981, 15.997], [7.154, 5.663, 19.543], [6.307, 1.149, 13.738], [2.125, 7.864, 13.737], [4.23, 1.963, 14.088], [8.349, 7.275, 13.73], [2.805, 3.874, 14.249], [7.465, 6.392, 13.052], [2.667, 10.346, 17.837], [0.292, 8.203, 15.416]]}, "structure_after_r2SCAN": {"cell_angstrom": [10.5, 10.5, 29.0], "elements": "Si O Si O O O O O O Si O O Si O O O Si O O O Si O O O Si O O O O O Si O Si Si Si Si Si Si O O O O O Si Si O O O Si O O Si O Si Si O O Si O Si O O O O Si O O O O O Si O O O O Hf O O O O Hf O O Hf O Hf Hf O O O O O Hf O Hf O Hf O Hf Hf Hf O Hf O Hf O Hf O Hf O O Hf O O Hf O Hf O O O O O O Hf Hf Hf Hf O O O O Hf O O O O O O O O O Hf O O O O B B O O O O La O O B La B O B O O O B", "tags": "11010110011110111000000011111010111100011100100100101001100110111001000112222112122212121111211211121212221122211211221112111221122222221111221211111111111111111111", "positions_angstrom": [[0.496, 5.93, 12.764], [8.606, 2.871, 12.444], [9.562, 9.841, 6.591], [10.163, 8.81, 11.566], [8.583, 8.67, 5.983], [1.961, 6.442, 13.237], [1.954, 1.75, 12.359], [3.155, 3.699, 8.146], [9.185, 4.072, 5.887], [4.699, 4.236, 10.861], [2.124, 0.287, 10.067], [10.327, 1.302, 10.904], [7.925, 7.648, 9.663], [2.905, 9.26, 7.879], [3.952, 8.973, 10.414], [5.609, 3.377, 9.826], [2.652, 9.339, 9.52], [1.441, 1.63, 7.582], [7.373, 2.01, 6.066], [2.531, 6.176, 7.596], [7.741, 3.559, 6.517], [5.068, 5.57, 7.876], [2.299, 7.861, 5.656], [6.284, 1.317, 8.337], [3.126, 2.648, 13.084], [1.519, 2.859, 9.909], [9.508, 7.426, 9.423], [5.694, 4.929, 11.912], [8.448, 0.306, 12.288], [8.574, 0.166, 7.608], [8.875, 1.64, 11.427], [7.752, 3.458, 8.173], [4.475, 8.79, 11.973], [6.834, 2.576, 9.187], [6.508, 6.32, 11.822], [9.536, 3.433, 13.695], [7.122, 0.737, 7.081], [2.515, 6.272, 5.979], [0.587, 4.054, 7.602], [6.336, 2.701, 15.591], [8.569, 4.204, 14.702], [3.76, 5.31, 10.049], [2.121, 0.061, 5.678], [1.067, 1.28, 6.013], [8.642, 9.2, 12.006], [4.037, 5.784, 5.502], [10.129, 0.573, 5.679], [1.519, 8.223, 9.802], [3.575, 5.255, 8.431], [0.416, 9.106, 7.103], [0.455, 6.234, 11.17], [7.108, 8.424, 6.682], [0.195, 4.368, 13.051], [5.492, 5.781, 6.316], [1.964, 9.177, 6.553], [7.728, 8.882, 10.706], [5.279, 10.069, 12.501], [1.657, 3.068, 8.318], [7.347, 8.009, 8.242], [1.428, 1.526, 10.834], [7.171, 6.385, 10.324], [6.373, 9.893, 6.523], [3.21, 8.468, 12.965], [3.853, 3.206, 11.737], [0.193, 7.677, 10.491], [0.985, 2.749, 5.304], [1.237, 5.369, 5.431], [7.773, 1.908, 10.31], [6.233, 7.219, 6.05], [6.572, 4.59, 5.99], [0.334, 4.105, 6.001], [8.165, 8.503, 13.373], [4.254, 9.452, 19.468], [2.444, 7.745, 21.616], [0.681, 2.812, 23.431], [4.193, 6.632, 21.902], [5.939, 5.225, 21.417], [0.48, 4.05, 18.89], [5.746, 7.633, 17.575], [7.697, 0.005, 23.368], [5.943, 8.332, 19.475], [4.189, 2.816, 23.429], [0.688, 0.003, 23.373], [4.187, 1.381, 21.904], [8.393, 3.141, 17.434], [0.693, 6.629, 21.909], [9.372, 3.018, 19.343], [7.685, 2.814, 23.427], [7.901, 1.452, 19.663], [6.384, 5.049, 18.277], [4.27, 1.808, 19.898], [6.03, -0.108, 17.467], [9.436, 3.964, 23.004], [0.587, 9.207, 19.124], [5.583, 3.418, 19.666], [2.432, -0.032, 21.419], [9.477, -0.238, 19.336], [9.902, 6.868, 13.466], [7.227, 1.513, 17.072], [2.435, 3.964, 23.004], [2.362, 8.38, 19.252], [5.937, 2.496, 21.609], [4.518, 5.955, 17.707], [4.186, 5.255, 23.37], [0.683, 1.378, 21.902], [4.2, 8.064, 23.431], [7.36, 4.528, 16.214], [3.386, 1.602, 16.722], [5.938, 3.965, 22.998], [7.693, 8.064, 23.428], [5.944, 7.748, 21.607], [4.048, 3.402, 15.736], [9.104, 0.446, 17.392], [9.436, 5.224, 21.423], [2.032, 5.141, 19.08], [7.734, 0.416, 15.327], [9.446, 9.217, 23.0], [9.447, 7.746, 21.615], [5.36, 5.077, 15.949], [8.735, 5.824, 17.124], [7.824, 9.055, 18.971], [0.698, 8.061, 23.436], [5.619, 2.428, 17.957], [4.39, 0.637, 18.314], [9.924, 0.523, 15.541], [7.688, 1.38, 21.898], [5.946, 9.214, 22.999], [3.077, 4.507, 17.056], [4.403, 6.942, 19.79], [5.941, -0.028, 21.417], [7.684, 5.257, 23.376], [7.693, 6.631, 21.903], [4.19, 0.005, 23.372], [2.434, 2.492, 21.619], [9.442, -0.029, 21.412], [2.43, 5.22, 21.421], [4.026, 4.521, 19.307], [7.689, 4.161, 19.87], [1.131, 6.73, 19.824], [5.446, 7.499, 12.024], [0.687, 5.253, 23.381], [2.445, 9.214, 23.004], [0.136, 1.459, 19.699], [9.435, 2.499, 21.61], [2.719, 6.923, 17.892], [1.612, 8.286, 14.684], [2.377, 0.618, 16.78], [9.281, 6.45, 16.073], [9.994, 9.054, 15.364], [7.418, 6.6, 19.778], [8.256, 6.843, 15.148], [1.243, 0.749, 16.122], [7.564, 8.733, 16.573], [10.082, 2.078, 14.348], [10.578, 6.864, 15.968], [7.281, 5.36, 19.301], [6.351, 1.219, 13.534], [2.284, 7.721, 13.623], [4.212, 1.852, 14.004], [8.5, 7.09, 13.666], [2.789, 3.769, 14.212], [7.654, 6.22, 12.924], [2.716, 10.093, 17.633], [0.398, 8.018, 15.262]]}, "run_times": ["melt and quench of 2 cells with the learned potential PET-MAD, 64 runs (164 atoms): 2,804 to 8,060 s each on 4 vCPUs (AMD EPYC, Intel Xeon).", "r²SCAN relaxation, 128 runs (164 atoms): 140 to 1,223 s each on 16 vCPUs (AMD EPYC, Intel Xeon).", "HSE06 single point, 4 runs (164 atoms): 433 to 554 s each on 16 vCPUs (AMD EPYC)."]}